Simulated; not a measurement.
{"formula": "K3CdB5O10", "space_group": "P2_1/c", "property": "relaxed structure and formation energy", "method": {"name": "r²SCAN", "program": "dft", "known_error": "On oxides and halides in our tests, it missed measured formation enthalpies by 0.07 eV per atom and volumes by 1% on average. Its competing phases and elements may have used any of our builds. Put on one zero, their energies agreed within 0.13 meV per atom in nine of ten, but about one magnetic run in fifty ended in another state."}, "notes": ["A learned potential took the relaxation's first steps, and DFT finished it. No distortion of lower symmetry was looked for, except any that an order of spins or orbitals brings, so the crystal may be unstable against one.", "The hull is built from a list of measured and predicted phases of these elements, in the same method. Most of those were relaxed by a learned potential and then loosely by DFT, which in a few left the potential's cell as it was.", "A label such as K1 counts that element's sites, in the structure's order.", "The formation energy is relative to bcc K, hcp Cd, α-rhombohedral B and O₂ molecules.", "Our list of phases has no other structure of this formula, so none was compared.", "The gap in r²SCAN is typically 20 to 30% too narrow, by our tests."], "values": {"formation_energy_eV_per_atom": -2.408, "energy_above_hull_meV_per_atom": 2, "cohesive_energy_eV_per_atom": 5.72, "band_gap_eV": 4.5, "gap_is_direct": false, "least_direct_gap_eV": 4.56, "density_g_per_cm3": 2.88, "volume_Å3_per_atom": 13.47, "magnetic_order": "none", "dimensions_of_bonding": 3, "is_polar": false, "nearest_neighbours_Å": {"B–O": 1.33, "Cd–O": 2.15, "K–O": 2.61}, "neighbours": {"K1": "8 O (7 at 2.61 to 2.98 and 1 at 3.35 Å) [1 more O at 3.65 Å]", "K2": "7 O at 2.67 to 3.16 Å [1 more O at 3.57 Å]", "K3": "8 O at 2.63 to 3.41 Å [3 more O at 3.74 to 3.85 Å]", "Cd": "5 O (4 at 2.15 to 2.24 and 1 at 2.79 Å) [2 more O at 3.08 to 3.12 Å]", "B1, B2, B3 and B4": "3 O at 1.33 to 1.41 Å", "B5": "4 O (2 at 1.47 and 2 at 1.48 Å)", "O1": "2 B at 1.41 Å (121° apart) and 2 K at 3.06 and 3.41 Å", "O2": "1 B at 1.33 Å, 1 Cd at 2.21 Å (B–O–Cd 144°) and 3 K (1 at 2.63, 1 at 2.95 and 1 at 2.97 Å)", "O3, O8, O9 and O10": "2 B at 1.38 to 1.48 Å (125 to 126° apart) and 2 K at 2.64 to 2.93 Å", "O4 and O7": "1 B at 1.33 to 1.34 Å, 1 Cd at 2.15 to 2.19 Å (B–O–Cd 115 to 130°) and 2 K at 2.61 to 2.77 Å", "O5": "2 B at 1.41 Å (121° apart) and 3 K (1 at 2.69, 1 at 3.16 and 1 at 3.35 Å)", "O6": "1 B at 1.35 Å, 2 Cd at 2.24 and 2.79 Å and 3 K (1 at 2.92, 1 at 2.98 and 1 at 3.04 Å)"}, "shortest_distances_of_other_pairs_Å": {"K–B": 2.97, "Cd–B": 3.0, "K–Cd": 3.41, "K–K": 3.52, "Cd–Cd": 3.89}, "lowest_mixture_of_other_formulas": [{"formula": "K2B4O7", "space_group": "P-1", "share_of_atoms": 0.684, "formation_energy_eV_per_atom": -2.569, "structure_is_from": "the Materials Project"}, {"formula": "KBO2", "space_group": "R-3c", "share_of_atoms": 0.21, "formation_energy_eV_per_atom": -2.467, "structure_is_from": "the Materials Project"}, {"formula": "CdO", "space_group": "Fm-3m", "share_of_atoms": 0.105, "formation_energy_eV_per_atom": -1.257, "structure_is_from": "the Materials Project"}], "energy_above_that_mixture_meV_per_atom": 2}, "measured": ["Measured at an unlisted temperature: a = 7.671 Å, b = 19.177 Å, c = 8.287 Å and β = 120.98° (Yu et al., Journal of Solid State Chemistry, 2011; COD 1563216). The relaxed volume is 2.1% smaller. In the measured cell, the relaxed fractional coordinates put every atom within 0.30 Å of its measured place.", "Measured: volume 13.75 Å³/atom (296 K, diffraction)."], "structure": {"cell": {"a": 7.563, "b": 18.825, "c": 8.364, "beta": 120.75}, "sites": [["K", "4e", 0.1064, 0.0778, 0.132], ["K", "4e", 0.1334, 0.0636, 0.6959], ["K", "4e", 0.3076, 0.7471, 0.0735], ["Cd", "4e", 0.4113, 0.5891, 0.3638], ["B", "4e", 0.0251, 0.1858, 0.3461], ["B", "4e", 0.2748, 0.2178, -0.0123], ["B", "4e", 0.3558, 0.5718, 0.9839], ["B", "4e", 0.3765, 0.565, 0.7007], ["B", "4e", 0.4003, 0.1544, 0.5513], ["O", "4e", 0.07, 0.2415, 0.8836], ["O", "4e", 0.1619, 0.6667, 0.2866], ["O", "4e", 0.1802, 0.1372, 0.4466], ["O", "4e", 0.2748, 0.5462, 0.0815], ["O", "4e", 0.2811, 0.5457, 0.8017], ["O", "4e", 0.3275, 0.5279, 0.5452], ["O", "4e", 0.3057, 0.1477, 0.0033], ["O", "4e", 0.4298, 0.2319, 0.5656], ["O", "4e", 0.5024, 0.6246, 0.0487], ["O", "4e", 0.5067, 0.6226, 0.7608]], "relaxed_in": "r²SCAN", "before_relaxation": {"source": "a measured one from the Crystallography Open Database", "space_group": "P2_1/c", "cell": {"a": 7.671, "b": 19.177, "c": 8.287, "beta": 120.98}, "sites": [["K", "4e", 0.1346, 0.0781, 0.1411], ["K", "4e", 0.1557, 0.0655, 0.7015], ["K", "4e", 0.2741, 0.7474, 0.0544], ["Cd", "4e", 0.3726, 0.5973, 0.3479], ["B", "4e", 0.0626, 0.1896, 0.3656], ["B", "4e", 0.309, 0.2165, 0.0004], ["B", "4e", 0.3367, 0.5742, 0.9767], ["B", "4e", 0.3502, 0.5694, 0.6865], ["B", "4e", 0.4313, 0.1584, 0.5632], ["O", "4e", 0.108, 0.2398, 0.8995], ["O", "4e", 0.1278, 0.6717, 0.2573], ["O", "4e", 0.213, 0.1415, 0.4584], ["O", "4e", 0.2631, 0.5475, 0.0768], ["O", "4e", 0.2666, 0.5473, 0.794], ["O", "4e", 0.2968, 0.5353, 0.5273], ["O", "4e", 0.3392, 0.1478, 0.0156], ["O", "4e", 0.4624, 0.2343, 0.5782], ["O", "4e", 0.4744, 0.6282, 0.0375], ["O", "4e", 0.4754, 0.6268, 0.7457]]}}, "notes_on_the_results": {"notes": ["Through its 5 O, Cd shares an edge with 1 Cd, and corners with 5 B. Through their 3 O, B1 to B3 each share corners with 1 Cd and 2 B (B–O–B 121 to 126°). Through its 3 O, B4 shares corners with 2 Cd and 2 B (B–O–B 121 to 125°). Through its 4 O, B5 shares corners with 4 B (B–O–B 125 to 126°). That count leaves out K.", "No moments survive from a start with parallel spins.", "The band gap is indirect, from a point near k = (0.33, 0, −0.4) to Γ. The least direct gap lies at Γ. Here k is in the reciprocal axes of the conventional cell."]}, "run_times": {"relaxation_and_ground_state": ["The learned potential PET-MAD, first guess at the structure, which DFT may not use (76 atoms): 24 s on 4 vCPUs (Intel Xeon).", "r²SCAN single point, 2 runs (76 atoms): 32 s (10 k-points, spin-polarised) and 32 s (48 k-points) on 16 vCPUs (AMD EPYC).", "r²SCAN relaxation (76 atoms, 10 k-points, 10 steps): 77 s on 16 vCPUs (Intel Xeon).", "r²SCAN single point with band energies, 2 runs (76 atoms, 10 k-points): 18 s (bands at 15 k-points) and 35 s (bands at 43 k-points) on 16 vCPUs (AMD EPYC).", "Together these used 53 vCPU-minutes."]}}